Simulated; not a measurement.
{"material": "amorphous Al₀.₈Nd₀.₂O₁.₅ on GaN", "family": "amorphous insulators on GaN and silicon carbide", "design": {"channel": "GaN", "host": "Al", "guest": "Nd", "share": 0.2, "nitrogen": 0}, "what": "one periodic stack of amorphous Al₀.₈Nd₀.₂O₁.₅ and GaN(0001), with two interfaces", "formula": "Al40Ga120Nd10H18N120O84", "method": "Quenched from the melt with the learned potential PET-MAD, and partly relaxed in r²SCAN (our DFT code) with the channel's inner planes held. The barriers use this stack's line-up, HSE06 edges for the channel, and dielectric-dependent PBE0 edges for the vibrating glass. The channel is two mirrored halves, whose backs are capped with hydrogen and face each other across a gap.", "check_against_measurements": {"summary": "Barriers for holes were compared with 18 photoemission values from three groups, mostly of simple oxides on GaN. A change of insulator within one group's values was 0.63 eV off, against 1.03 eV for predicting no change, but among the metal oxides alone it was hardly better than predicting no change. Barriers for electrons failed the same check (1.6 eV off, no better than no change), and oxynitrides, the interface's own dipole and the other properties are unchecked.", "properties": {"barrier for holes": {"bar": "missed, with an error in a change of 0.63 eV, where 0.5 was allowed and predicting no change gives 1.03", "least_change_taken_as_resolved": "0.65 eV"}}, "failed": {"barrier for electrons": "an error in a change of 1.63 eV, against a bar of 0.50 and 1.60 for predicting no change"}}, "known_limit": "Against 12 measured cases on GaN and SiC, ten of this method's conduction edges were within about 0.8 eV, as often high as low. MgO's was about 3 eV too low, and that of an oxide of Al and Ti 1.5 eV too high. So a change in the barrier for electrons between insulators was no better than predicting none. Where our DFT code holds a lanthanide's 4f shell in the core, it uses pslibrary's PAW files with an added f projector. That projector was set by agreement with VASP, so a repeat in VASP isn't wholly independent.", "caveats": ["The learned potential treated Nd as La. DFT has Nd with its 4f shell in the core, so the edges leave out any 4f levels.", "By our own rule, a cell is partly crystallised if its cations' strongest Bragg peak is over half a perfect crystal's. Glassy ones have 0.15 to 0.4 of it, and some lie between.", "The hybrid's gaps of these glasses can miss those of real films by about 2 eV either way. Silica's is 9.9 eV against a measured 8.9 (Afanas'ev and Stesmans, 2000), and MgO's barriers on GaN are 2.3 eV for holes and 0.1 for electrons, against a measured 1.2 and 2.8 (Supardan and colleagues, 2019)."], "against_photoemission": "This very pair wasn't compared. In the check's Al₂O₃ on GaN, the insulator's conduction edge over the channel's valence edge is 0.13 eV above the median of 3 series of measurements (whose values span 0.8 eV), and the barrier for holes is within 0.1 eV of the median of 2 series of measurements (whose values span 0.8 eV). This design may miss by another amount.", "quench_ps": 13.8, "partly_crystallised": false, "strongest_bragg_peak_of_the_cations": 0.156, "barriers_ev": {"electrons": 2.753, "holes": 0.818}, "r2scan_gap_at_one_k_point_ev": 1.659, "largest_force_left_ev_angstrom": 0.047, "structure_from_learned_potential": {"lattice_angstrom": [[9.567, 5.524, 0.0], [-9.567, 5.524, 0.0], [0.0, 0.0, 47.197]], "sites_fractional": [["Ga", 0.9992, 0.4991, 0.5918], ["Ga", 0.1691, 0.8332, 0.5945], ["Ga", 0.006, 0.004, 0.5941], ["Ga", 0.1674, 0.3334, 0.5911], ["Ga", 0.3388, 0.6679, 0.5937], ["Ga", 0.3367, 0.1719, 0.5934], ["Ga", 0.5039, 0.5056, 0.5915], ["Ga", 0.6721, 0.8374, 0.5959], ["Ga", 0.5017, 0.0009, 0.5953], ["Ga", 0.6666, 0.3372, 0.5947], ["Ga", 0.8331, 0.6625, 0.5952], ["Ga", 0.8326, 0.1654, 0.5954], ["N", 0.1699, 0.666, 0.5809], ["N", 0.3357, 0.0035, 0.5816], ["N", 0.1705, 0.1682, 0.5794], ["N", 0.3343, 0.5014, 0.5801], ["N", 0.5042, 0.8365, 0.5808], ["N", 0.5023, 0.3366, 0.5801], ["N", 0.6726, 0.6714, 0.5806], ["N", 0.8375, 0.0022, 0.5817], ["N", 0.6668, 0.1688, 0.5823], ["N", 0.8324, 0.4988, 0.5799], ["N", 0.0009, 0.8325, 0.582], ["N", 0.9987, 0.3308, 0.5798], ["Ga", 0.1675, 0.6668, 0.5393], ["Ga", 0.334, 0.0005, 0.5397], ["Ga", 0.1671, 0.1662, 0.5386], ["Ga", 0.3334, 0.5005, 0.5386], ["Ga", 0.5011, 0.834, 0.5396], ["Ga", 0.5006, 0.3334, 0.5389], ["Ga", 0.6686, 0.6684, 0.5394], ["Ga", 0.8337, 0.0002, 0.5399], ["Ga", 0.6668, 0.1668, 0.54], ["Ga", 0.8326, 0.4999, 0.5389], ["Ga", 0.9999, 0.8328, 0.54], ["Ga", 0.999, 0.3324, 0.5388], ["N", 0.0, 0.5, 0.5259], ["N", 0.1667, 0.8333, 0.5259], ["N", 0.0, 0.0, 0.5259], ["N", 0.1667, 0.3333, 0.5259], ["N", 0.3333, 0.6667, 0.5259], ["N", 0.3333, 0.1667, 0.5259], ["N", 0.5, 0.5, 0.5259], ["N", 0.6667, 0.8333, 0.5259], ["N", 0.5, 0.0, 0.5259], ["N", 0.6667, 0.3333, 0.5259], ["N", 0.8333, 0.6667, 0.5259], ["N", 0.8333, 0.1667, 0.5259], ["Ga", 0.0, 0.5, 0.4844], ["Ga", 0.1667, 0.8333, 0.4844], ["Ga", 0.0, 0.0, 0.4844], ["Ga", 0.1667, 0.3333, 0.4844], ["Ga", 0.3333, 0.6667, 0.4844], ["Ga", 0.3333, 0.1667, 0.4844], ["Ga", 0.5, 0.5, 0.4844], ["Ga", 0.6667, 0.8333, 0.4844], ["Ga", 0.5, 0.0, 0.4844], ["Ga", 0.6667, 0.3333, 0.4844], ["Ga", 0.8333, 0.6667, 0.4844], ["Ga", 0.8333, 0.1667, 0.4844], ["N", 0.1667, 0.6667, 0.4709], ["N", 0.3333, 1.0, 0.4709], ["N", 0.1667, 0.1667, 0.4709], ["N", 0.3333, 0.5, 0.4709], ["N", 0.5, 0.8333, 0.4709], ["N", 0.5, 0.3333, 0.4709], ["N", 0.6667, 0.6667, 0.4709], ["N", 0.8333, 1.0, 0.4709], ["N", 0.6667, 0.1667, 0.4709], ["N", 0.8333, 0.5, 0.4709], ["N", 0.0, 0.8333, 0.4709], ["N", 1.0, 0.3333, 0.4709], ["Ga", 0.1667, 0.6667, 0.4294], ["Ga", 0.3333, 1.0, 0.4294], ["Ga", 0.1667, 0.1667, 0.4294], ["Ga", 0.3333, 0.5, 0.4294], ["Ga", 0.5, 0.8333, 0.4294], ["Ga", 0.5, 0.3333, 0.4294], ["Ga", 0.6667, 0.6667, 0.4294], ["Ga", 0.8333, 1.0, 0.4294], ["Ga", 0.6667, 0.1667, 0.4294], ["Ga", 0.8333, 0.5, 0.4294], ["Ga", 0.0, 0.8333, 0.4294], ["Ga", 1.0, 0.3333, 0.4294], ["N", 0.0, 0.5, 0.4158], ["N", 0.1667, 0.8333, 0.4158], ["N", 0.0, 0.0, 0.4158], ["N", 0.1667, 0.3333, 0.4158], ["N", 0.3333, 0.6667, 0.4158], ["N", 0.3333, 0.1667, 0.4158], ["N", 0.5, 0.5, 0.4158], ["N", 0.6667, 0.8333, 0.4158], ["N", 0.5, 0.0, 0.4158], ["N", 0.6667, 0.3333, 0.4158], ["N", 0.8333, 0.6667, 0.4158], ["N", 0.8333, 0.1667, 0.4158], ["Ga", 0.0, 0.5, 0.3744], ["Ga", 0.1667, 0.8333, 0.3744], ["Ga", 0.0, 0.0, 0.3744], ["Ga", 0.1667, 0.3333, 0.3744], ["Ga", 0.3333, 0.6667, 0.3744], ["Ga", 0.3333, 0.1667, 0.3744], ["Ga", 0.5, 0.5, 0.3744], ["Ga", 0.6667, 0.8333, 0.3744], ["Ga", 0.5, 0.0, 0.3744], ["Ga", 0.6667, 0.3333, 0.3744], ["Ga", 0.8333, 0.6667, 0.3744], ["Ga", 0.8333, 0.1667, 0.3744], ["N", 0.1667, 0.6667, 0.3608], ["N", 0.3333, 1.0, 0.3608], ["N", 0.1667, 0.1667, 0.3608], ["N", 0.3333, 0.5, 0.3608], ["N", 0.5, 0.8333, 0.3608], ["N", 0.5, 0.3333, 0.3608], ["N", 0.6667, 0.6667, 0.3608], ["N", 0.8333, 1.0, 0.3608], ["N", 0.6667, 0.1667, 0.3608], ["N", 0.8333, 0.5, 0.3608], ["N", 0.0, 0.8333, 0.3608], ["N", 1.0, 0.3333, 0.3608], ["H", 0.3333, 1.0, 0.3392], ["H", 0.1667, 0.1667, 0.3392], ["H", 0.3333, 0.5, 0.3392], ["H", 0.5, 0.8333, 0.3392], ["H", 0.6667, 0.6667, 0.3392], ["H", 0.6667, 0.1667, 0.3392], ["H", 0.8333, 0.5, 0.3392], ["H", 0.0, 0.8333, 0.3392], ["H", 1.0, 0.3333, 0.3392], ["Ga", 0.0108, 0.5007, 0.0013], ["Ga", 0.1734, 0.8421, 0.999], ["Ga", 0.999, 0.9922, 0.0008], ["Ga", 0.1743, 0.3326, 0.0008], ["Ga", 0.3388, 0.6665, 0.0014], ["Ga", 0.345, 0.1716, 0.0018], ["Ga", 0.5101, 0.5017, 0.0011], ["Ga", 0.669, 0.8306, 0.0039], ["Ga", 0.5057, 0.0021, 0.0005], ["Ga", 0.6798, 0.3355, 0.9974], ["Ga", 0.8431, 0.6659, 0.999], ["Ga", 0.838, 0.1633, 0.9998], ["N", 0.1739, 0.673, 0.0125], ["N", 0.3397, 0.0027, 0.0144], ["N", 0.1695, 0.1628, 0.0125], ["N", 0.3394, 0.4994, 0.0145], ["N", 0.5018, 0.834, 0.0144], ["N", 0.5138, 0.3371, 0.0135], ["N", 0.6774, 0.6671, 0.0144], ["N", 0.8374, 0.9989, 0.0148], ["N", 0.6739, 0.1684, 0.0129], ["N", 0.8423, 0.4983, 0.0136], ["N", 0.0059, 0.8319, 0.0141], ["N", 0.0059, 0.3308, 0.0131], ["Ga", 0.1675, 0.6683, 0.0548], ["Ga", 0.3339, 0.9999, 0.0553], ["Ga", 0.1667, 0.1658, 0.0549], ["Ga", 0.3343, 0.5, 0.0555], ["Ga", 0.4998, 0.8339, 0.0557], ["Ga", 0.503, 0.3345, 0.055], ["Ga", 0.6687, 0.6663, 0.0554], ["Ga", 0.8343, 0.0005, 0.0557], ["Ga", 0.6678, 0.1679, 0.0546], ["Ga", 0.8337, 0.4994, 0.0547], ["Ga", 0.0005, 0.8325, 0.0551], ["Ga", 0.0003, 0.3327, 0.055], ["N", 0.0, 0.5, 0.0686], ["N", 0.1667, 0.8333, 0.0686], ["N", 0.0, 0.0, 0.0686], ["N", 0.1667, 0.3333, 0.0686], ["N", 0.3333, 0.6667, 0.0686], ["N", 0.3333, 0.1667, 0.0686], ["N", 0.5, 0.5, 0.0686], ["N", 0.6667, 0.8333, 0.0686], ["N", 0.5, 0.0, 0.0686], ["N", 0.6667, 0.3333, 0.0686], ["N", 0.8333, 0.6667, 0.0686], ["N", 0.8333, 0.1667, 0.0686], ["Ga", 0.0, 0.5, 0.1101], ["Ga", 0.1667, 0.8333, 0.1101], ["Ga", 0.0, 0.0, 0.1101], ["Ga", 0.1667, 0.3333, 0.1101], ["Ga", 0.3333, 0.6667, 0.1101], ["Ga", 0.3333, 0.1667, 0.1101], ["Ga", 0.5, 0.5, 0.1101], ["Ga", 0.6667, 0.8333, 0.1101], ["Ga", 0.5, 0.0, 0.1101], ["Ga", 0.6667, 0.3333, 0.1101], ["Ga", 0.8333, 0.6667, 0.1101], ["Ga", 0.8333, 0.1667, 0.1101], ["N", 0.1667, 0.6667, 0.1236], ["N", 0.3333, 1.0, 0.1236], ["N", 0.1667, 0.1667, 0.1236], ["N", 0.3333, 0.5, 0.1236], ["N", 0.5, 0.8333, 0.1236], ["N", 0.5, 0.3333, 0.1236], ["N", 0.6667, 0.6667, 0.1236], ["N", 0.8333, 1.0, 0.1236], ["N", 0.6667, 0.1667, 0.1236], ["N", 0.8333, 0.5, 0.1236], ["N", 0.0, 0.8333, 0.1236], ["N", 1.0, 0.3333, 0.1236], ["Ga", 0.1667, 0.6667, 0.1651], ["Ga", 0.3333, 1.0, 0.1651], ["Ga", 0.1667, 0.1667, 0.1651], ["Ga", 0.3333, 0.5, 0.1651], ["Ga", 0.5, 0.8333, 0.1651], ["Ga", 0.5, 0.3333, 0.1651], ["Ga", 0.6667, 0.6667, 0.1651], ["Ga", 0.8333, 1.0, 0.1651], ["Ga", 0.6667, 0.1667, 0.1651], ["Ga", 0.8333, 0.5, 0.1651], ["Ga", 0.0, 0.8333, 0.1651], ["Ga", 1.0, 0.3333, 0.1651], ["N", 0.0, 0.5, 0.1786], ["N", 0.1667, 0.8333, 0.1786], ["N", 0.0, 0.0, 0.1786], ["N", 0.1667, 0.3333, 0.1786], ["N", 0.3333, 0.6667, 0.1786], ["N", 0.3333, 0.1667, 0.1786], ["N", 0.5, 0.5, 0.1786], ["N", 0.6667, 0.8333, 0.1786], ["N", 0.5, 0.0, 0.1786], ["N", 0.6667, 0.3333, 0.1786], ["N", 0.8333, 0.6667, 0.1786], ["N", 0.8333, 0.1667, 0.1786], ["Ga", 0.0, 0.5, 0.2201], ["Ga", 0.1667, 0.8333, 0.2201], ["Ga", 0.0, 0.0, 0.2201], ["Ga", 0.1667, 0.3333, 0.2201], ["Ga", 0.3333, 0.6667, 0.2201], ["Ga", 0.3333, 0.1667, 0.2201], ["Ga", 0.5, 0.5, 0.2201], ["Ga", 0.6667, 0.8333, 0.2201], ["Ga", 0.5, 0.0, 0.2201], ["Ga", 0.6667, 0.3333, 0.2201], ["Ga", 0.8333, 0.6667, 0.2201], ["Ga", 0.8333, 0.1667, 0.2201], ["N", 0.1667, 0.6667, 0.2337], ["N", 0.3333, 1.0, 0.2337], ["N", 0.1667, 0.1667, 0.2337], ["N", 0.3333, 0.5, 0.2337], ["N", 0.5, 0.8333, 0.2337], ["N", 0.5, 0.3333, 0.2337], ["N", 0.6667, 0.6667, 0.2337], ["N", 0.8333, 1.0, 0.2337], ["N", 0.6667, 0.1667, 0.2337], ["N", 0.8333, 0.5, 0.2337], ["N", 0.0, 0.8333, 0.2337], ["N", 1.0, 0.3333, 0.2337], ["H", 0.3333, 1.0, 0.2553], ["H", 0.1667, 0.1667, 0.2553], ["H", 0.3333, 0.5, 0.2553], ["H", 0.5, 0.8333, 0.2553], ["H", 0.6667, 0.6667, 0.2553], ["H", 0.6667, 0.1667, 0.2553], ["H", 0.8333, 0.5, 0.2553], ["H", 0.0, 0.8333, 0.2553], ["H", 1.0, 0.3333, 0.2553], ["Al", 0.5227, 0.6295, 0.8473], ["O", 0.5502, 0.6577, 0.6831], ["O", 0.8112, 0.6474, 0.7961], ["O", 0.8273, 0.1218, 0.9615], ["Al", 0.1388, 0.6825, 0.6935], ["Al", 0.3573, 0.039, 0.9466], ["Al", 0.0313, 0.2548, 0.8529], ["O", 0.3774, 0.8895, 0.7343], ["O", 0.4682, 0.6343, 0.8132], ["Al", 0.0545, 0.2317, 0.7043], ["O", 0.0444, 0.3527, 0.679], ["O", 0.0103, 0.8829, 0.7653], ["O", 0.8759, 0.2178, 0.7129], ["O", 0.8229, 0.4299, 0.7315], ["O", 0.1081, 0.1556, 0.7711], ["Nd", 0.8402, 0.3996, 0.8593], ["O", 0.0335, 0.5483, 0.8182], ["Al", 0.0947, 0.6984, 0.8395], ["Al", 0.9977, 0.3272, 0.6442], ["Al", 0.9279, 0.6909, 0.894], ["O", 0.1571, 0.238, 0.8737], ["O", 0.603, 0.9508, 0.8186], ["O", 0.177, 0.18, 0.6835], ["O", 0.4023, 0.6269, 0.7285], ["O", 0.5246, 0.5267, 0.9627], ["O", 0.611, 0.5377, 0.846], ["O", 0.2994, 0.7596, 0.8031], ["O", 0.0919, 0.2418, 0.8196], ["O", 0.8373, 0.1748, 0.635], ["Al", 0.2713, 0.2539, 0.9425], ["O", 0.2101, 0.4925, 0.91], ["O", 0.3751, 0.3581, 0.9144], ["O", 0.8446, 0.6345, 0.6337], ["O", 0.825, 0.0769, 0.7768], ["Nd", 0.1785, 0.0679, 0.8448], ["O", 0.9716, 0.5957, 0.6777], ["O", 0.1022, 0.5458, 0.7167], ["O", 0.0595, 0.4162, 0.8647], ["O", 0.5303, 0.1159, 0.7899], ["O", 0.1484, 0.0987, 0.9299], ["Al", 0.1802, 0.1891, 0.6463], ["O", 0.6621, 0.1082, 0.7464], ["O", 0.7865, 0.3428, 0.6762], ["O", 0.7728, 0.6953, 0.8993], ["O", 0.6627, 0.8997, 0.7183], ["Al", 0.4875, 0.8153, 0.7356], ["O", 0.7638, 0.9547, 0.9145], ["O", 0.3424, 0.6428, 0.9615], ["O", 0.9398, 0.6451, 0.8595], ["O", 0.0576, 0.8437, 0.9071], ["Al", 0.6401, 0.0364, 0.7827], ["O", 0.1972, 0.3484, 0.9608], ["O", 0.4304, 0.1182, 0.6944], ["O", 0.8621, 0.8065, 0.6982], ["Al", 0.1888, 0.4958, 0.9462], ["O", 0.3705, 0.6863, 0.6339], ["O", 0.537, 0.6657, 0.9145], ["O", 0.4177, 0.0694, 0.9125], ["O", 0.4595, 0.3801, 0.6825], ["O", 0.6497, 0.8252, 0.9646], ["Al", 0.4884, 0.5117, 0.7119], ["O", 0.3457, 0.2237, 0.6326], ["Nd", 0.2682, 0.9264, 0.778], ["Nd", 0.9927, 0.8308, 0.6619], ["O", 0.9481, 0.9602, 0.8169], ["Al", 0.6742, 0.5055, 0.8143], ["Al", 0.5227, 0.6738, 0.6472], ["Al", 0.2149, 0.5695, 0.8745], ["O", 0.4931, 0.018, 0.962], ["Al", 0.3048, 0.9527, 0.7094], ["O", 0.3572, 0.5356, 0.8662], ["O", 0.0518, 0.0281, 0.6323], ["O", 0.6508, 0.3609, 0.6345], ["Al", 0.2203, 0.5122, 0.7354], ["Nd", 0.6705, 0.1282, 0.9259], ["O", 0.6835, 0.3504, 0.8247], ["Al", 0.4989, 0.2227, 0.8145], ["Nd", 0.6068, 0.286, 0.7486], ["O", 0.5383, 0.3832, 0.7906], ["O", 0.2003, 0.5034, 0.7722], ["O", 0.885, 0.5279, 0.9112], ["Nd", 0.9031, 0.6674, 0.7386], ["O", 0.5968, 0.0437, 0.8776], ["O", 0.3129, 0.8027, 0.6818], ["O", 0.6536, 0.6174, 0.7285], ["Al", 0.9213, 0.397, 0.704], ["Al", 0.067, 0.9252, 0.9383], ["O", 0.6351, 0.809, 0.8624], ["O", 0.2203, 0.7187, 0.8645], ["Al", 0.6945, 0.7632, 0.7062], ["Al", 0.3411, 0.2207, 0.7045], ["Al", 0.8436, 0.4857, 0.6508], ["O", 0.5396, 0.8537, 0.7708], ["O", 0.1421, 0.3136, 0.6305], ["Al", 0.5026, 0.1336, 0.88], ["O", 0.1904, 0.3488, 0.7263], ["Al", 0.4682, 0.7836, 0.804], ["Al", 0.8104, 0.9623, 0.9496], ["O", 0.8742, 0.6467, 0.9618], ["O", 0.9414, 0.9317, 0.9629], ["Al", 0.5094, 0.6688, 0.9498], ["O", 0.9691, 0.46, 0.6302], ["O", 0.1897, 0.8226, 0.6329], ["O", 0.4273, 0.349, 0.7332], ["O", 0.7294, 0.3542, 0.9583], ["Al", 0.1439, 0.6061, 0.7893], ["O", 0.5037, 0.5178, 0.6311], ["O", 0.666, 0.8246, 0.6344], ["O", 0.095, 0.6963, 0.7656], ["Al", 0.0783, 0.0362, 0.7445], ["Al", 0.6797, 0.9901, 0.8527], ["Al", 0.9495, 0.8173, 0.8011], ["O", 0.2435, 0.0666, 0.7306], ["Al", 0.501, 0.3707, 0.6472], ["Al", 0.3404, 0.8253, 0.6455], ["O", 0.6438, 0.2949, 0.8937], ["Al", 0.804, 0.0748, 0.737], ["O", 0.1056, 0.8433, 0.82], ["O", 0.4255, 0.1493, 0.8497], ["Nd", 0.6558, 0.1137, 0.6716], ["Al", 0.9754, 0.1059, 0.7966], ["Nd", 0.3077, 0.3571, 0.7819], ["O", 0.192, 0.9053, 0.9609], ["Nd", 0.6198, 0.4751, 0.9188], ["Al", 0.8906, 0.51, 0.9476], ["O", 0.4907, 0.9849, 0.6351], ["O", 0.0381, 0.4981, 0.9604], ["O", 0.8496, 0.1416, 0.8531], ["O", 0.3105, 0.1502, 0.8043], ["O", 0.9617, 0.063, 0.7238], ["O", 0.1231, 0.826, 0.7055], ["Al", 0.6868, 0.7917, 0.8969], ["O", 0.3735, 0.1977, 0.9627], ["Al", 0.2791, 0.3923, 0.8903]]}, "structure_after_r2scan": {"lattice_angstrom": [[9.567, 5.524, 0.0], [-9.567, 5.524, 0.0], [0.0, 0.0, 47.197]], "sites_fractional": [["Ga", 0.9944, 0.4977, 0.5924], ["Ga", 0.1648, 0.8324, 0.5953], ["Ga", 0.0013, 0.0023, 0.5946], ["Ga", 0.1617, 0.3322, 0.5918], ["Ga", 0.3347, 0.6674, 0.5936], ["Ga", 0.3315, 0.1709, 0.5941], ["Ga", 0.4991, 0.5042, 0.5919], ["Ga", 0.6673, 0.8348, 0.5957], ["Ga", 0.4977, 0.9996, 0.5968], ["Ga", 0.6611, 0.3364, 0.5952], ["Ga", 0.8289, 0.6621, 0.595], ["Ga", 0.8261, 0.163, 0.5962], ["N", 0.1653, 0.665, 0.5811], ["N", 0.3324, 0.003, 0.5821], ["N", 0.166, 0.1673, 0.5797], ["N", 0.3295, 0.4999, 0.5801], ["N", 0.5006, 0.8368, 0.5808], ["N", 0.4971, 0.3352, 0.5803], ["N", 0.6677, 0.6688, 0.5803], ["N", 0.8334, 0.0014, 0.5819], ["N", 0.6615, 0.1677, 0.5827], ["N", 0.8279, 0.4974, 0.58], ["N", 0.9976, 0.832, 0.5819], ["N", 0.9932, 0.3293, 0.5801], ["Ga", 0.1668, 0.6667, 0.5396], ["Ga", 0.3338, 0.0005, 0.5403], ["Ga", 0.1667, 0.1663, 0.539], ["Ga", 0.3328, 0.5003, 0.5389], ["Ga", 0.5009, 0.8346, 0.5398], ["Ga", 0.4999, 0.3333, 0.5392], ["Ga", 0.6678, 0.6679, 0.5394], ["Ga", 0.8333, 0.0003, 0.5402], ["Ga", 0.6658, 0.1667, 0.5405], ["Ga", 0.832, 0.4997, 0.5392], ["Ga", 0.9996, 0.833, 0.5401], ["Ga", 0.9983, 0.3322, 0.5392], ["N", 0.0, 0.5, 0.5259], ["N", 0.1667, 0.8333, 0.5259], ["N", 0.0, 0.0, 0.5259], ["N", 0.1667, 0.3333, 0.5259], ["N", 0.3333, 0.6667, 0.5259], ["N", 0.3333, 0.1667, 0.5259], ["N", 0.5, 0.5, 0.5259], ["N", 0.6667, 0.8333, 0.5259], ["N", 0.5, 0.0, 0.5259], ["N", 0.6667, 0.3333, 0.5259], ["N", 0.8333, 0.6667, 0.5259], ["N", 0.8333, 0.1667, 0.5259], ["Ga", 0.0, 0.5, 0.4844], ["Ga", 0.1667, 0.8333, 0.4844], ["Ga", 0.0, 0.0, 0.4844], ["Ga", 0.1667, 0.3333, 0.4844], ["Ga", 0.3333, 0.6667, 0.4844], ["Ga", 0.3333, 0.1667, 0.4844], ["Ga", 0.5, 0.5, 0.4844], ["Ga", 0.6667, 0.8333, 0.4844], ["Ga", 0.5, 0.0, 0.4844], ["Ga", 0.6667, 0.3333, 0.4844], ["Ga", 0.8333, 0.6667, 0.4844], ["Ga", 0.8333, 0.1667, 0.4844], ["N", 0.1667, 0.6667, 0.4709], ["N", 0.3333, 1.0, 0.4709], ["N", 0.1667, 0.1667, 0.4709], ["N", 0.3333, 0.5, 0.4709], ["N", 0.5, 0.8333, 0.4709], ["N", 0.5, 0.3333, 0.4709], ["N", 0.6667, 0.6667, 0.4709], ["N", 0.8333, 1.0, 0.4709], ["N", 0.6667, 0.1667, 0.4709], ["N", 0.8333, 0.5, 0.4709], ["N", 0.0, 0.8333, 0.4709], ["N", 1.0, 0.3333, 0.4709], ["Ga", 0.1667, 0.6667, 0.4294], ["Ga", 0.3333, 1.0, 0.4294], ["Ga", 0.1667, 0.1667, 0.4294], ["Ga", 0.3333, 0.5, 0.4294], ["Ga", 0.5, 0.8333, 0.4294], ["Ga", 0.5, 0.3333, 0.4294], ["Ga", 0.6667, 0.6667, 0.4294], ["Ga", 0.8333, 1.0, 0.4294], ["Ga", 0.6667, 0.1667, 0.4294], ["Ga", 0.8333, 0.5, 0.4294], ["Ga", 0.0, 0.8333, 0.4294], ["Ga", 1.0, 0.3333, 0.4294], ["N", 0.0, 0.5, 0.4158], ["N", 0.1667, 0.8333, 0.4158], ["N", 0.0, 0.0, 0.4158], ["N", 0.1667, 0.3333, 0.4158], ["N", 0.3333, 0.6667, 0.4158], ["N", 0.3333, 0.1667, 0.4158], ["N", 0.5, 0.5, 0.4158], ["N", 0.6667, 0.8333, 0.4158], ["N", 0.5, 0.0, 0.4158], ["N", 0.6667, 0.3333, 0.4158], ["N", 0.8333, 0.6667, 0.4158], ["N", 0.8333, 0.1667, 0.4158], ["Ga", 0.0, 0.5, 0.3744], ["Ga", 0.1667, 0.8333, 0.3744], ["Ga", 0.0, 0.0, 0.3744], ["Ga", 0.1667, 0.3333, 0.3744], ["Ga", 0.3333, 0.6667, 0.3744], ["Ga", 0.3333, 0.1667, 0.3744], ["Ga", 0.5, 0.5, 0.3744], ["Ga", 0.6667, 0.8333, 0.3744], ["Ga", 0.5, 0.0, 0.3744], ["Ga", 0.6667, 0.3333, 0.3744], ["Ga", 0.8333, 0.6667, 0.3744], ["Ga", 0.8333, 0.1667, 0.3744], ["N", 0.1667, 0.6667, 0.3608], ["N", 0.3333, 1.0, 0.3608], ["N", 0.1667, 0.1667, 0.3608], ["N", 0.3333, 0.5, 0.3608], ["N", 0.5, 0.8333, 0.3608], ["N", 0.5, 0.3333, 0.3608], ["N", 0.6667, 0.6667, 0.3608], ["N", 0.8333, 1.0, 0.3608], ["N", 0.6667, 0.1667, 0.3608], ["N", 0.8333, 0.5, 0.3608], ["N", 0.0, 0.8333, 0.3608], ["N", 1.0, 0.3333, 0.3608], ["H", 0.3333, 1.0, 0.3392], ["H", 0.1667, 0.1667, 0.3392], ["H", 0.3333, 0.5, 0.3392], ["H", 0.5, 0.8333, 0.3392], ["H", 0.6667, 0.6667, 0.3392], ["H", 0.6667, 0.1667, 0.3392], ["H", 0.8333, 0.5, 0.3392], ["H", 0.0, 0.8333, 0.3392], ["H", 1.0, 0.3333, 0.3392], ["Ga", 0.0048, 0.4991, 0.0007], ["Ga", 0.1697, 0.8393, 0.9999], ["Ga", 0.9932, 0.9926, 0.0003], ["Ga", 0.1694, 0.3306, 0.0005], ["Ga", 0.3333, 0.6645, 0.0012], ["Ga", 0.3421, 0.1718, 0.002], ["Ga", 0.5062, 0.4999, 0.0003], ["Ga", 0.6636, 0.8291, 0.0032], ["Ga", 0.4986, 0.0022, 0.9987], ["Ga", 0.673, 0.3362, 0.9969], ["Ga", 0.8418, 0.6682, 0.9988], ["Ga", 0.83, 0.1617, 0.9986], ["N", 0.1687, 0.6693, 0.0129], ["N", 0.3355, 0.0024, 0.0147], ["N", 0.1653, 0.162, 0.0125], ["N", 0.3356, 0.4977, 0.0141], ["N", 0.4968, 0.8338, 0.0138], ["N", 0.5101, 0.3378, 0.014], ["N", 0.6738, 0.6665, 0.0139], ["N", 0.8316, 0.9986, 0.0144], ["N", 0.6678, 0.1683, 0.0124], ["N", 0.8383, 0.4991, 0.0133], ["N", 0.0026, 0.8341, 0.0143], ["N", 0.0006, 0.3292, 0.0126], ["Ga", 0.1668, 0.6675, 0.0548], ["Ga", 0.3338, 1.0, 0.0553], ["Ga", 0.1661, 0.1656, 0.0547], ["Ga", 0.334, 0.4996, 0.0552], ["Ga", 0.4991, 0.8342, 0.0551], ["Ga", 0.5027, 0.3347, 0.055], ["Ga", 0.6683, 0.6661, 0.055], ["Ga", 0.8335, 0.0006, 0.0553], ["Ga", 0.6666, 0.1675, 0.054], ["Ga", 0.8331, 0.4995, 0.0545], ["Ga", 0.0, 0.833, 0.0551], ["Ga", 0.9995, 0.3322, 0.0546], ["N", 0.0, 0.5, 0.0686], ["N", 0.1667, 0.8333, 0.0686], ["N", 0.0, 0.0, 0.0686], ["N", 0.1667, 0.3333, 0.0686], ["N", 0.3333, 0.6667, 0.0686], ["N", 0.3333, 0.1667, 0.0686], ["N", 0.5, 0.5, 0.0686], ["N", 0.6667, 0.8333, 0.0686], ["N", 0.5, 0.0, 0.0686], ["N", 0.6667, 0.3333, 0.0686], ["N", 0.8333, 0.6667, 0.0686], ["N", 0.8333, 0.1667, 0.0686], ["Ga", 0.0, 0.5, 0.1101], ["Ga", 0.1667, 0.8333, 0.1101], ["Ga", 0.0, 0.0, 0.1101], ["Ga", 0.1667, 0.3333, 0.1101], ["Ga", 0.3333, 0.6667, 0.1101], ["Ga", 0.3333, 0.1667, 0.1101], ["Ga", 0.5, 0.5, 0.1101], ["Ga", 0.6667, 0.8333, 0.1101], ["Ga", 0.5, 0.0, 0.1101], ["Ga", 0.6667, 0.3333, 0.1101], ["Ga", 0.8333, 0.6667, 0.1101], ["Ga", 0.8333, 0.1667, 0.1101], ["N", 0.1667, 0.6667, 0.1236], ["N", 0.3333, 1.0, 0.1236], ["N", 0.1667, 0.1667, 0.1236], ["N", 0.3333, 0.5, 0.1236], ["N", 0.5, 0.8333, 0.1236], ["N", 0.5, 0.3333, 0.1236], ["N", 0.6667, 0.6667, 0.1236], ["N", 0.8333, 1.0, 0.1236], ["N", 0.6667, 0.1667, 0.1236], ["N", 0.8333, 0.5, 0.1236], ["N", 0.0, 0.8333, 0.1236], ["N", 1.0, 0.3333, 0.1236], ["Ga", 0.1667, 0.6667, 0.1651], ["Ga", 0.3333, 1.0, 0.1651], ["Ga", 0.1667, 0.1667, 0.1651], ["Ga", 0.3333, 0.5, 0.1651], ["Ga", 0.5, 0.8333, 0.1651], ["Ga", 0.5, 0.3333, 0.1651], ["Ga", 0.6667, 0.6667, 0.1651], ["Ga", 0.8333, 1.0, 0.1651], ["Ga", 0.6667, 0.1667, 0.1651], ["Ga", 0.8333, 0.5, 0.1651], ["Ga", 0.0, 0.8333, 0.1651], ["Ga", 1.0, 0.3333, 0.1651], ["N", 0.0, 0.5, 0.1786], ["N", 0.1667, 0.8333, 0.1786], ["N", 0.0, 0.0, 0.1786], ["N", 0.1667, 0.3333, 0.1786], ["N", 0.3333, 0.6667, 0.1786], ["N", 0.3333, 0.1667, 0.1786], ["N", 0.5, 0.5, 0.1786], ["N", 0.6667, 0.8333, 0.1786], ["N", 0.5, 0.0, 0.1786], ["N", 0.6667, 0.3333, 0.1786], ["N", 0.8333, 0.6667, 0.1786], ["N", 0.8333, 0.1667, 0.1786], ["Ga", 0.0, 0.5, 0.2201], ["Ga", 0.1667, 0.8333, 0.2201], ["Ga", 0.0, 0.0, 0.2201], ["Ga", 0.1667, 0.3333, 0.2201], ["Ga", 0.3333, 0.6667, 0.2201], ["Ga", 0.3333, 0.1667, 0.2201], ["Ga", 0.5, 0.5, 0.2201], ["Ga", 0.6667, 0.8333, 0.2201], ["Ga", 0.5, 0.0, 0.2201], ["Ga", 0.6667, 0.3333, 0.2201], ["Ga", 0.8333, 0.6667, 0.2201], ["Ga", 0.8333, 0.1667, 0.2201], ["N", 0.1667, 0.6667, 0.2337], ["N", 0.3333, 1.0, 0.2337], ["N", 0.1667, 0.1667, 0.2337], ["N", 0.3333, 0.5, 0.2337], ["N", 0.5, 0.8333, 0.2337], ["N", 0.5, 0.3333, 0.2337], ["N", 0.6667, 0.6667, 0.2337], ["N", 0.8333, 1.0, 0.2337], ["N", 0.6667, 0.1667, 0.2337], ["N", 0.8333, 0.5, 0.2337], ["N", 0.0, 0.8333, 0.2337], ["N", 1.0, 0.3333, 0.2337], ["H", 0.3333, 1.0, 0.2553], ["H", 0.1667, 0.1667, 0.2553], ["H", 0.3333, 0.5, 0.2553], ["H", 0.5, 0.8333, 0.2553], ["H", 0.6667, 0.6667, 0.2553], ["H", 0.6667, 0.1667, 0.2553], ["H", 0.8333, 0.5, 0.2553], ["H", 0.0, 0.8333, 0.2553], ["H", 1.0, 0.3333, 0.2553], ["Al", 0.4905, 0.6199, 0.8464], ["O", 0.5376, 0.6591, 0.6832], ["O", 0.7823, 0.6406, 0.7955], ["O", 0.8038, 0.116, 0.9605], ["Al", 0.1272, 0.682, 0.6938], ["Al", 0.3272, 0.0394, 0.945], ["Al", 0.9994, 0.2416, 0.8543], ["O", 0.3491, 0.8862, 0.7349], ["O", 0.4395, 0.628, 0.8123], ["Al", 0.0339, 0.2297, 0.7052], ["O", 0.0298, 0.3476, 0.6795], ["O", 0.9863, 0.8783, 0.7652], ["O", 0.8556, 0.2207, 0.7137], ["O", 0.7959, 0.4321, 0.7314], ["O", 0.0751, 0.1513, 0.7715], ["Nd", 0.8156, 0.3974, 0.8577], ["O", 0.0089, 0.5437, 0.8182], ["Al", 0.0679, 0.693, 0.8396], ["Al", 0.9828, 0.3218, 0.6451], ["Al", 0.8992, 0.684, 0.8932], ["O", 0.1241, 0.2224, 0.8754], ["O", 0.5728, 0.9451, 0.8177], ["O", 0.1619, 0.1786, 0.6843], ["O", 0.3799, 0.6232, 0.7279], ["O", 0.5181, 0.5227, 0.9618], ["O", 0.5799, 0.5294, 0.8458], ["O", 0.2733, 0.7568, 0.8024], ["O", 0.0652, 0.229, 0.8212], ["O", 0.8221, 0.1706, 0.6358], ["Al", 0.261, 0.2446, 0.9427], ["O", 0.1858, 0.48, 0.9098], ["O", 0.3527, 0.3457, 0.9134], ["O", 0.8391, 0.6367, 0.6333], ["O", 0.7965, 0.0766, 0.7768], ["Nd", 0.1481, 0.0683, 0.8415], ["O", 0.9583, 0.5995, 0.6778], ["O", 0.0791, 0.5411, 0.717], ["O", 0.0256, 0.4025, 0.8656], ["O", 0.499, 0.1107, 0.7888], ["O", 0.1712, 0.071, 0.934], ["Al", 0.1675, 0.1851, 0.6471], ["O", 0.6353, 0.1079, 0.7453], ["O", 0.7739, 0.3455, 0.6763], ["O", 0.743, 0.685, 0.8991], ["O", 0.6399, 0.9022, 0.717], ["Al", 0.4617, 0.8134, 0.7342], ["O", 0.7364, 0.9463, 0.9137], ["O", 0.3281, 0.6312, 0.9616], ["O", 0.9094, 0.6379, 0.8587], ["O", 0.0277, 0.8315, 0.9078], ["Al", 0.6096, 0.0322, 0.7818], ["O", 0.1806, 0.3357, 0.9601], ["O", 0.4145, 0.123, 0.6964], ["O", 0.8468, 0.804, 0.6982], ["Al", 0.1733, 0.4869, 0.946], ["O", 0.3647, 0.6859, 0.6331], ["O", 0.5078, 0.6559, 0.9136], ["O", 0.4059, 0.0696, 0.9122], ["O", 0.4434, 0.3824, 0.6831], ["O", 0.6378, 0.817, 0.9641], ["Al", 0.4728, 0.5175, 0.7127], ["O", 0.3348, 0.2222, 0.6331], ["Nd", 0.2391, 0.9201, 0.7787], ["Nd", 0.9809, 0.8257, 0.6622], ["O", 0.9174, 0.952, 0.8162], ["Al", 0.6447, 0.4996, 0.8141], ["Al", 0.5134, 0.672, 0.6472], ["Al", 0.1835, 0.5558, 0.8744], ["O", 0.4739, 0.0196, 0.9609], ["Al", 0.284, 0.9639, 0.7123], ["O", 0.3245, 0.5209, 0.8652], ["O", 0.0436, 0.0219, 0.6329], ["O", 0.6399, 0.363, 0.6346], ["Al", 0.1985, 0.5088, 0.7356], ["Nd", 0.6382, 0.1149, 0.9242], ["O", 0.6549, 0.3438, 0.8238], ["Al", 0.4684, 0.2175, 0.8139], ["Nd", 0.5835, 0.2875, 0.7502], ["O", 0.5066, 0.3776, 0.7907], ["O", 0.1774, 0.4996, 0.7723], ["O", 0.8576, 0.5234, 0.9108], ["Nd", 0.8811, 0.6686, 0.7375], ["O", 0.5653, 0.0321, 0.8766], ["O", 0.301, 0.7802, 0.682], ["O", 0.6373, 0.6247, 0.7294], ["Al", 0.8991, 0.3987, 0.7056], ["Al", 0.044, 0.8933, 0.9412], ["O", 0.6046, 0.7995, 0.8616], ["O", 0.1883, 0.7055, 0.865], ["Al", 0.681, 0.7681, 0.7062], ["Al", 0.324, 0.2266, 0.7054], ["Al", 0.834, 0.4871, 0.6509], ["O", 0.5145, 0.8496, 0.7695], ["O", 0.1266, 0.3065, 0.6307], ["Al", 0.4778, 0.1288, 0.8785], ["O", 0.1702, 0.3438, 0.7276], ["Al", 0.4415, 0.7779, 0.8027], ["Al", 0.7925, 0.9592, 0.9484], ["O", 0.8926, 0.6683, 0.9616], ["O", 0.9326, 0.9404, 0.962], ["Al", 0.4955, 0.6608, 0.9492], ["O", 0.9575, 0.4564, 0.6305], ["O", 0.1826, 0.8219, 0.6336], ["O", 0.4105, 0.3526, 0.734], ["O", 0.7164, 0.3666, 0.9579], ["Al", 0.1177, 0.6019, 0.7888], ["O", 0.4933, 0.5155, 0.6312], ["O", 0.6609, 0.816, 0.6337], ["O", 0.0676, 0.6909, 0.7651], ["Al", 0.0509, 0.0335, 0.7453], ["Al", 0.6488, 0.9803, 0.8517], ["Al", 0.9207, 0.8097, 0.8008], ["O", 0.2204, 0.0683, 0.7321], ["Al", 0.4891, 0.37, 0.6482], ["Al", 0.3312, 0.8202, 0.6468], ["O", 0.6244, 0.2893, 0.8918], ["Al", 0.7791, 0.0759, 0.7373], ["O", 0.0781, 0.8391, 0.8202], ["O", 0.3942, 0.145, 0.8491], ["Nd", 0.6401, 0.118, 0.6744], ["Al", 0.9436, 0.1006, 0.7971], ["Nd", 0.2795, 0.3497, 0.7797], ["O", 0.1804, 0.8855, 0.962], ["Nd", 0.5981, 0.4632, 0.9173], ["Al", 0.8807, 0.5154, 0.9468], ["O", 0.4833, 0.9825, 0.6367], ["O", 0.0243, 0.4939, 0.9599], ["O", 0.8186, 0.1307, 0.8524], ["O", 0.2816, 0.144, 0.8023], ["O", 0.9365, 0.0603, 0.7237], ["O", 0.1137, 0.8314, 0.7029], ["Al", 0.657, 0.7818, 0.8961], ["O", 0.3755, 0.208, 0.9637], ["Al", 0.2534, 0.3806, 0.8901]]}, "definitions": "The barrier for holes is the channel's valence edge less the insulator's, and that for electrons is the insulator's conduction edge less the channel's. By our own rule, the glass's valence edge passes over one filled level for every 20 anions, which in oxides usually puts it 0.2 to 0.7 eV under the highest, and with nitrogen can put it further. Its conduction edge passes over up to as many empty levels that are spread over fewer than ten atoms.", "run_times": ["r²SCAN and HSE06 on the channel's crystal in our DFT code (4 atoms): 11 s on 16 vCPUs (Intel Xeon).", "melt, quench and vibrations of the glass with PET-MAD, 6 runs (115 atoms): 941 to 2,839 s each on 4 vCPUs (AMD EPYC, Intel Xeon).", "r²SCAN relaxation of the glass in our DFT code, 6 runs (115 atoms): 229 to 498 s each on 16 vCPUs (AMD EPYC, Intel Xeon).", "levels of the glass in our DFT code, once with HSE06 and twice with dielectric-dependent PBE0, 6 runs (115 atoms): 176 to 435 s each on 16 vCPUs (AMD EPYC, Intel Xeon).", "melt and quench of the insulator on the channel with PET-MAD, 10 runs (302 atoms): 724 to 2,618 s each on 16 vCPUs (AMD EPYC, Intel Xeon).", "r²SCAN relaxation of the stack in our DFT code, 10 runs (392 atoms): 469 to 1,526 s each on 16 vCPUs (AMD EPYC, Intel Xeon)."]}